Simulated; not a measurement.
{"fragment": "SiH3Cl", "formula": "SiH3Cl", "covered_by": "Si*, 21 in the cell, or 16.9 a nm²", "face": "tetragonal MoSi₂(112)", "about": "Part of a network of reactions for the thermal atomic layer deposition of MoSi2 on itself. The slab was cut from the crystal at rev-vdW-DF2's lattice (a = 3.215, c = 7.867 Å), and is 8.3 Å thick, with its lowest 57% of atoms held and Si outermost. In rev-vdW-DF2 it had the lowest surface energy of 19 endings of 9 low-index faces that aren't polar, each in its smallest cell, at chemical potentials midway between those of the film's equilibria with its two neighbouring solids. In rev-vdW-DF2's tests of this slab with Cl, CO and an adatom, a finer k-mesh than the energies' moved an energy of adsorption by up to 0.02 eV (1.8%), a wider cell (where the site was the same) by 0.03 eV (2.3%), and more held layers by 0.09 eV (7.4%), where the percentages are of those energies' mean size. Its outer atoms shift off their symmetric places, in patterns that lie within 0.02 eV a cell of one another. The film is taken to be this form of the crystal, though it may grow in another, or be amorphous.", "method": "Plane-wave PAW DFT in our DFT code. rev-vdW-DF2 made the structures and vibrations, from starts that learned potentials proposed, and r²SCAN+rVV10, optB88-vdW and RPBE are single points on those structures. optB88-vdW is close kin to rev-vdW-DF2, so their agreement shows little. RPBE has no dispersion, so it binds large fragments too weakly, to the slab and to each other. A star marks what is adsorbed. Energies are electronic, with no zero-point energy unless they say so. PET-MAD ran with D3 dispersion. The slab is Mo24Si60, with its lowest 48 atoms held, in a cell of 1.24 nm² by 30 Å, with a dipole correction. Its k-mesh is 2×2 shifted for structures and 3×3 for energies, which are extrapolated from a Gaussian smearing of 0.2 eV. Each energy had a search for lower electronic states. rev-vdW-DF2's also tested for a magnet, and the other methods have spin only where it found one. In a bond or a structure the slab's atoms are marked (s) and the layer's (l), and z is from the slab's highest atom under the layer alone. Atoms count as bonded within 1.22 times the sum of their covalent radii plus 0.1 Å, and hollows of different stacking aren't told apart. Wavenumbers are with the slab held still, so by the reduced mass the stretch of a bond to one of its atoms is too low, by up to about half where that atom is much the lighter. The layer is held still too, so the stretch of a heavy atom's bond to one of its light atoms can be several times too low. The layer serves as the surface. Its atoms stay near their places in the lowest arrangement found in which all touch the slab, and none of the slab's moves by over about 1.8 Å. Each energy is taken against that layer alone. Whatever the equation names is added to the whole layer. Whether such a layer would form, or last at a process's temperature, isn't tested here.", "the_layer_alone_in_rev-vdW-DF2": {"copies_by_their_bonds": {"Si to 1 Si": 10, "Si to 1 Mo and 2 Si": 5, "Si to 1 Mo and 3 Si": 2, "no bond to the slab": 2, "Si to 1 Mo and 1 Si": 1, "Si to 1 Mo and 4 Si": 1}, "contacts_of_bonding_length_between_copies": {"Si–Si": 33}, "it_rebuilds_the_face": "It moves atoms of the slab by up to about 1.6 Å."}, "known_errors": ["Against 9 binding energies of H, O and small molecules on Ru, Rh and Ir, derived from measurements, the mean absolute error was 0.33 eV (29% of the mean size) in rev-vdW-DF2, 0.49 (43%) in r²SCAN+rVV10, 0.33 (29%) in optB88-vdW and 0.29 (25%) in RPBE. In rev-vdW-DF2, all of them were too strong. RPBE's error is mostly that of NH₃ and two alkanes, which it binds too weakly or not at all. In rev-vdW-DF2, 7 differences between them of over 0.2 eV (0.61 on average) were 25% off, and 100% had the right sign. So rev-vdW-DF2 missed our pass mark (0.2 eV and 25%, with differences under 50% off and 85% right in sign). Trends between faces are barely tested. No measured case had a halogen, a precursor or a large ligand, or was on Mo or a compound.", "That check is of clean faces. Among spectators only two values were checked, water's binding among O on Ru and CO's barrier to burning among O on Rh (with 0.44 of a layer, against the measured 0.5), and the mean absolute error was 0.18 eV (20% of the mean size) in rev-vdW-DF2, 0.33 (37%) in r²SCAN+rVV10, 0.18 (21%) in optB88-vdW and 0.27 (30%) in RPBE. These are too few for a pass.", "A lower arrangement may exist. A fragment that is no step's reactant has seldom had such a start.", "Of 161 random states and tops on covered faces, a search twice as long from another seed found one lower by over 0.1 eV for 29 (18%), by 1.12 eV at most, and only a higher one for 25. It found one for 1 of the 2 that had none.", "In 14 random cases with no spin in the narrower cells, VASP's r²SCAN+rVV10 gave the saddles' heights over their two ends within 0.008 eV of this program's on average (1.0% of their mean size), and 0.04 eV at worst."], "search": "The learned potential PET-MAD relaxed 40 starts, and then 16 changes to the lowest. The starts brought the free molecule down onto the layer, so a lower form may lie behind a barrier. Another learned potential relaxed the lowest again, with more starts. DFT relaxed 5 of the proposed structures.", "reaction": "SiH3Cl(g) → SiH3Cl*", "its_energy_eV": {"covered": {"rev-vdW-DF2": -0.38, "r²SCAN+rVV10": -0.4, "optB88-vdW": -0.44, "RPBE": 0.2, "range": "0.64 eV, 180% of their mean size (0.06 eV without RPBE)", "signs": "differ, but only by RPBE's"}, "clean": {"rev-vdW-DF2": -0.34, "r²SCAN+rVV10": -0.35, "optB88-vdW": -0.4, "RPBE": 0.14}}, "rise_from_the_clean_face_eV": {"rev-vdW-DF2": -0.04, "r²SCAN+rVV10": -0.05, "optB88-vdW": -0.05, "RPBE": 0.06, "range": "0.11 eV, of values near zero (0.01 eV without RPBE)", "signs": "differ, but only by RPBE's"}, "in_rev-vdW-DF2": {"bonded": "no bond to the slab", "bonded_on_the_clean_face": "no bond to the slab", "bonds_to_the_slab_Å": "none, and the nearest contact is 3.14 Å", "own_bonds_Å": {"Si1–H2": 1.49, "Si1–H3": 1.49, "Si1–H4": 1.49, "Si1–Cl5": 2.08}, "bader_charge_e": -0.04, "bader_charges_e": {"Si1": 2.68, "H2": -0.65, "H3": -0.66, "H4": -0.64, "Cl5": -0.77}, "work_function_eV": {"the_layer_alone": 4.62, "with_it": 4.49}, "wavenumbers_cm-1": "26 39 47 56 65 137 504 622 625 898 903 910 2155 2185 2194", "structure_Å": "Si1 0.00 0.00 5.08; H2 0.97 -1.04 5.51; H3 -0.81 -0.48 3.92; H4 -0.89 0.41 6.20; Cl5 1.08 1.67 4.48"}, "doubts": ["Some of these results are doubtful; see the notes after them."], "notes_on_the_results": {"doubts": ["SiH3Cl* moves distant atoms of the slab or the layer by up to 0.57 Å, so its energy may include a change of the face itself."]}, "run_times": ["a search for a fragment's layers with the learned potential PET-MAD (113 atoms): 2,237 s on 16 vCPUs (AMD EPYC).", "anneals by molecular dynamics, and relaxations with a learned potential, and not DFT (105 atoms): 147 s on one shared H100.", "relaxations with a learned potential, and not DFT, 2 runs (105 to 110 atoms): 1 to 25 s each on one shared H100.", "rev-vdW-DF2 relaxation of a slab in our DFT code, 10 runs (105 to 110 atoms): 83 to 1,092 s each on 16 vCPUs (AMD EPYC, Intel Xeon).", "rev-vdW-DF2 single point on a slab in our DFT code, with a search for lower electronic states, 6 runs (105 to 110 atoms): 54 to 846 s each on 16 vCPUs (AMD EPYC, Intel Xeon).", "a search for a fragment's poses with the learned potential PET-MAD (110 atoms): 428 s on 16 vCPUs (Intel Xeon).", "r²SCAN+rVV10 single point on a slab in our DFT code, with a search for lower electronic states, 3 runs (105 to 110 atoms): 159 to 314 s each on 16 vCPUs (AMD EPYC, Intel Xeon).", "optB88-vdW single point on a slab in our DFT code, with a search for lower electronic states, 3 runs (105 to 110 atoms): 40 to 109 s each on 16 vCPUs (AMD EPYC, Intel Xeon).", "RPBE single point on a slab in our DFT code, with a search for lower electronic states, 3 runs (105 to 110 atoms): 50 to 73 s each on 16 vCPUs (AMD EPYC, Intel Xeon).", "rev-vdW-DF2 force constants of an adsorbate by finite differences in our DFT code (110 atoms): 619 s on 16 vCPUs (Intel Xeon)."]}